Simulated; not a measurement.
{"formula": "Ca2Au3", "space_group": "Immm", "property": "relaxed structure and formation energy", "method": {"name": "r²SCAN", "program": "dft", "known_error": "On alloys and other crystals with few anions or none in our tests, it missed measured formation enthalpies by 0.05 eV per atom and volumes by 1.5% on average. Its competing phases and elements may have used one too. Put on one zero, their energies agreed within 0.13 meV per atom in nine of ten, but about one magnetic run in fifty ended in another state."}, "notes": ["A learned potential took the relaxation's first steps, and DFT finished it. No distortion of lower symmetry was looked for, except any that an order of spins or orbitals brings, so the crystal may be unstable against one.", "The values with spin–orbit coupling rest on a further run, with no atom moved. All the others leave it out.", "The hull is built from a list of measured and predicted phases of these elements, in the same method. Most of those were relaxed by a learned potential and then loosely by DFT, which in a few left the potential's cell as it was.", "In our tests the cohesive energies of 22 transition metals missed by 0.4 eV per atom on average, and a compound carries its elements' errors in proportion.", "The states at the Fermi level are averaged over about 0.1 eV.", "A label such as Au1 counts that element's sites, in the structure's order.", "The formation energy is relative to fcc Ca and fcc Au.", "Our list of phases has no other structure of this formula, so none was compared."], "structure": {"cell": {"a": 4.223, "b": 6.626, "c": 8.258}, "sites": [["Ca", "4i", 0, 0, 0.2842], ["Au", "2b", 0, 0.5, 0.5], ["Au", "4g", 0, 0.2905, 0]], "relaxed_in": "r²SCAN", "before_relaxation": {"source": "a calculated one from the Alexandria database", "space_group": "Immm", "cell": {"a": 4.263, "b": 6.729, "c": 8.279}, "sites": [["Ca", "4i", 0, 0, 0.2835], ["Au", "2b", 0, 0.5, 0.5], ["Au", "4g", 0, 0.2909, 0]]}}, "values": {"formation_energy_eV_per_atom": -0.799, "energy_above_hull_meV_per_atom": 12, "cohesive_energy_eV_per_atom": 3.69, "band_gap_eV": 0.0, "states_at_fermi_level_per_eV_per_atom": 0.38, "unenhanced_sommerfeld_coefficient_mJ_per_K2_per_mol_of_atoms": 0.89, "density_g_per_cm3": 9.65, "volume_Å3_per_atom": 23.1, "magnetic_order": "none", "formation_energy_with_spin_orbit_eV_per_atom": -0.804, "band_gap_with_spin_orbit_eV": 0.0, "states_at_fermi_level_with_spin_orbit_per_eV_per_atom": 0.38, "dimensions_of_bonding": 3, "is_polar": false, "nearest_neighbours_Å": {"Au–Au": 2.78, "Ca–Au": 3.03}, "neighbours": {"Ca": "8 Au (2 at 3.03, 4 at 3.09 and 2 at 3.16 Å) and 1 Ca at 3.56 Å", "Au1": "4 Au at 2.86 Å and 4 Ca at 3.16 Å", "Au2": "3 Au (1 at 2.78 and 2 at 2.86 Å) and 6 Ca (2 at 3.03 and 4 at 3.09 Å)"}, "lowest_mixture_of_other_formulas": [{"formula": "Ca7Au10", "space_group": "Cmce", "share_of_atoms": 0.68, "formation_energy_eV_per_atom": -0.817, "structure_is_by_analogy": true}, {"formula": "Ca3Au5", "space_group": "P-62m", "share_of_atoms": 0.32, "formation_energy_eV_per_atom": -0.8, "structure_is_from": "Alexandria"}], "energy_above_that_mixture_meV_per_atom": 12}, "notes_on_the_results": {"notes": ["The relaxed crystal is itself among the listed phases, one from Alexandria.", "No lower state came from starting with parallel spins."]}, "run_times": {"relaxation_and_ground_state": ["The learned potential PET-MAD, first guess at the structure, which DFT may not use (5 atoms): 14 s on 4 vCPUs (AMD EPYC).", "r²SCAN single point, 5 runs (5 atoms): from 9 s (288 k-points, light settings) to 17 s (768 k-points) on 4 vCPUs (AMD EPYC), summing to 63 s.", "r²SCAN relaxation (5 atoms, 360 k-points, 5 steps): 23 s on 4 vCPUs (AMD EPYC).", "r²SCAN relaxation (5 atoms, 768 k-points, 4 steps): 12 s on 16 vCPUs (AMD EPYC).", "r²SCAN single point with band energies (5 atoms, 360 k-points, bands at 300 k-points): 22 s on 4 vCPUs (AMD EPYC).", "r²SCAN single point with density of states (5 atoms, 256 k-points, 2,048-point k-mesh for the density of states): 11 s on 4 vCPUs (AMD EPYC).", "r²SCAN+SOC single point with density of states (5 atoms, 256 k-points, 2,048-point k-mesh for the density of states): 25 s on 16 vCPUs (AMD EPYC).", "Together these used 19 vCPU-minutes."]}}